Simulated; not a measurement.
{"formula": "CoGaO3", "space_group": "R-3", "property": "orbital make-up of the electronic states", "method": {"name": "r²SCAN+U (U = 2.3 eV on Co), with Löwdin's projections of the states", "program": "our DFT code", "known_error": "In our tests on eleven compounds of Cr to Ni, VASP's U, which acts on other orbitals than our DFT code's, gave the d states 1 to 9 points more of the valence edge, in one made the lowest empty state another band's, and moved the d states' centre up by up to 0.4 eV and the anion's p down by up to 0.6 in the five where those were compared, while another choice of orbitals often changes a share by 10 to 60% of itself."}, "notes": ["Our DFT code projects the states on free atoms' orbitals, made orthogonal by Löwdin's method, and our own script averages over energy, so counts and shares are approximate.", "A shell's centre is the mean energy of the middle 80% of its filled states, over all its element's atoms, and its marks are the means around their 10% and 90% points. Its count includes its share of the bonds, so a formally empty shell has one too.", "What a shell has below the lowest energy that is counted, as in the 2s bands of N, O and F, is left out, so its count can be short.", "Energies are from the valence-band top, and states are counted down to −12 eV, or −17 for Ga 4s. A shell may have gaps between its marks, so its centre is a mean and needn't be a level. Weight in a distant band can pull a mark far out, and the centre too.", "The U lowers the filled states of the shell that it acts on and raises the empty ones, so these figures depend on its size.", "The shares of the highest filled and the lowest empty state are means over any states that are degenerate with them. Those within 0.3 eV can differ, since a flatter band nearby can outweigh that state.", "The rest of the states lies in shells that aren't named, such as most elements' outer s, or in no orbital, as between the atoms. Most metals' empty p shells aren't projected on, so their neighbours' counts and shares take in part of that weight.", "The remaining notes are on the crystal's structure and ground state.", "In a compound of low-spin Fe, Co or Ni without moments, the gap in r²SCAN+U can be too wide as well as too narrow."], "structure": {"cell": {"a": 4.884, "c": 13.201}, "sites": [["Co", "6c", 0, 0, 0.1569], ["Ga", "6c", 0, 0, 0.3605], ["O", "18f", 0.0096, 0.3073, 0.7518]], "relaxed_in": "r²SCAN+U (U = 2.3 eV on Co)", "starting_structure": "a calculated one from the Alexandria database"}, "values": {"filled_shells": {"Co 3d": {"electrons_per_atom": 7.1, "centre_eV": -1.89, "lower_mark_eV": -4.8, "upper_mark_eV": -0.4}, "Ga 4s": {"electrons_per_atom": 0.5, "centre_eV": -6.07, "lower_mark_eV": -7.1, "upper_mark_eV": -2.0}, "Ga 4p": {"electrons_per_atom": 0.7, "centre_eV": -4.29, "lower_mark_eV": -6.2, "upper_mark_eV": -1.2}, "O 2p": {"electrons_per_atom": 4.9, "centre_eV": -3.15, "lower_mark_eV": -6.2, "upper_mark_eV": -0.7}}, "shares_within_0.3_eV_of_the_valence_band_top_percent": {"O 2p": 52, "Co 3d": 46, "Ga 4p": 1, "the rest": 2}, "shares_within_0.3_eV_of_the_conduction_band_bottom_percent": {"Co 3d": 69, "O 2p": 19, "Ga 4s": 3, "Ga 4p": 2, "the rest": 8}, "shares_of_the_highest_filled_state_percent": {"O 2p": 55, "Co 3d": 43, "Ga 4p": 1, "the rest": 2}, "shares_of_the_lowest_empty_state_percent": {"Co 3d": 68, "O 2p": 16, "Ga 4s": 4, "Ga 4p": 2, "the rest": 9}}, "ground_state": {"method": "r²SCAN+U", "program": "our DFT code", "energy_above_hull_meV_per_atom": 48, "magnetic_order": "none"}, "run_times": {"this_property": ["Our DFT code, r²SCAN+U single point with density of states (10 atoms, 6×6×6 k-mesh, 14×14×14 k-mesh for the density of states): 24 s on 16 vCPUs (Intel Xeon)."]}}